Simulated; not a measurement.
{"formula": "Rb2MgPu3O12", "space_group": "R-3m", "property": "band gap", "method": {"name": "HSE06, without phonons or spin–orbit coupling", "program": "dft", "known_error": "We have no test on such magnets, and in our tests on four magnetic dioxides of actinides HSE06 missed the measured gap by 0.3 eV on average."}, "notes": ["Whether the gap is direct is judged in the zone of the magnetic cell, which is twice as large as the crystal's primitive cell and folds its bands.", "Spin–orbit coupling, which is left out, splits a partly filled f shell, and may change this gap markedly.", "The remaining notes are on the crystal's structure and ground state.", "A partly filled 5f shell has several states in r²SCAN, and a calculation can end in one that is up to 0.1 eV per atom above the lowest, with another gap and another ranking of the magnetic orders.", "r²SCAN puts the filled 5f levels of plutonium too high and the empty ones too low, so the real gap may be much wider than r²SCAN's, as it was by 1.5 to 2 eV in our tests of three dioxides.", "r²SCAN can choose the wrong magnetic order, or give one to a crystal that really has none."], "caution": "The crystal's structure or ground state is in some doubt; see the notes after the results.", "structure": {"cell": {"a": 7.814, "c": 17.301}, "sites": [["Rb", "6c", 0, 0, 0.3744], ["Mg", "3a", 0, 0, 0], ["Pu", "9d", 0.5, 0, 0.5], ["O", "18h", 0.1271, 0.8729, 0.9351], ["O", "18h", 0.13, 0.87, 0.1943]], "relaxed_in": "r²SCAN", "starting_structure": "a calculated one from the Alexandria database"}, "values": {"band_gap_eV": 2.67, "gap_type": "indirect, but nearly direct", "least_direct_gap_eV": 2.69, "band_gap_with_spin_orbit_eV": null}, "ground_state": {"method": "r²SCAN", "program": "dft", "energy_above_hull_meV_per_atom": 40, "band_gap_eV": 1.05, "band_gap_with_spin_orbit_eV": 0.75, "magnetic_order": "antiferromagnetic", "kind_of_order_is_decided_in_this_method": false}, "notes_on_the_results": {"notes": ["HSE06 with spin–orbit coupling isn't set up here for magnets. The change that the coupling makes in r²SCAN would leave a gap of 2.36 eV, but what it does to this partly filled shell there needn't hold in HSE06.", "The remaining notes are on the crystal's structure and ground state.", "The ground state's moments on plutonium are the spins alone, without the orbital moments that spin–orbit coupling brings. The real moments on plutonium, and their order, may be quite different, or they may vanish.", "In its magnetic order, a distortion strains the crystal by up to 1.2% and shifts atoms by up to 0.08 Å, which is averaged out in the structure that is given.", "The ground state's band edges weren't searched for again with spin–orbit coupling, so its gap with that may be too wide."]}, "run_times": {"this_property": ["HSE06 single point with band energies (36 atoms, 12 k-points, bands at 6 k-points, spin-polarised): 43 min on 16 vCPUs (Intel Xeon).", "HSE06 single point with band energies (36 atoms, 12 k-points, bands at 6 k-points, spin-polarised): 27 min on 32 vCPUs (Intel Xeon).", "PBEsol+U single point, 2 runs (36 atoms, 4 k-points, spin-polarised): 38 to 49 s each on 4 vCPUs (Intel Xeon).", "PBEsol+U search for the lowest filling of the orbitals (36 atoms, 4 k-points, spin-polarised, light settings): 3.6 min on 4 vCPUs (Intel Xeon).", "Together these used 26 vCPU-hours."]}}